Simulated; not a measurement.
{"formula": "Ba2CuZnMn2F14", "space_group": "C2/c", "property": "effective masses", "method": {"name": "r²SCAN+U without spin–orbit coupling or phonons, as the bare bands' conductivity masses, averaged over each edge's carriers at 300 K", "program": "The DFT code and BoltzTraP2 26.3.1"}, "notes": ["A carrier's mass is the harmonic mean over directions.", "The distance to the next band is the least at one k-point, among the states within 0.1 eV of the edge.", "A density-of-states mass is that of one band with both spins which would hold as many carriers.", "The moments are held in their order, which a real crystal may have lost at 300 K. Another order, even of nearly the same energy, can halve or double a heavy mass.", "Values are capped at 50 mₑ. A heavier mass is only rough, and the interpolation's noise can make it far too light.", "These masses can depend strongly on the U, and with the same U two codes differed by a quarter in one of our tests. Real carriers in such a crystal may hop as small polarons, which are left out.", "Coordinates of k are in the reciprocal axes of the conventional cell.", "The remaining notes are on the crystal's structure and ground state.", "r²SCAN+U can choose the wrong magnetic order, or give one to a crystal that really has none."], "caution": "Some of these results are doubtful; see the notes after them.", "structure": {"cell": {"a": 13.722, "b": 5.266, "c": 14.533, "beta": 93.25}, "sites": [["Ba", "8f", 0.186, 0.439, 0.1256], ["Cu", "4a", 0, 0, 0], ["Zn", "4e", 0, 0.9468, 0.25], ["Mn", "8f", 0.1187, 0.492, 0.3745], ["F", "8f", 0.0039, 0.3959, 0.6625], ["F", "8f", 0.0481, 0.0627, 0.1263], ["F", "8f", 0.0772, 0.2962, 0.4903], ["F", "8f", 0.1123, 0.215, 0.2908], ["F", "8f", 0.137, 0.2243, 0.9551], ["F", "8f", 0.1652, 0.2708, 0.7712], ["F", "8f", 0.2456, 0.4116, 0.4078]], "relaxed_in": "r²SCAN+U (U = 1.7 eV on Mn)", "starting_structure": "a calculated one from the Materials Project"}, "values": {"electron_mass_mₑ": 17, "electron_masses_by_direction_mₑ": {"at 15° from the normal to the ab plane": 9.4, "along b": 18, "at 15° from a": "over 50"}, "electron_density_of_states_mass_mₑ": 11, "effective_density_of_conduction_states_at_300_K_per_cm3": 8.6e+20, "conduction_bottom_at": "zone-boundary point k = (1, 0, 0)", "distance_to_the_next_conduction_band_of_its_spin_eV": 0.0, "distance_to_the_conduction_bottom_of_the_other_spin_eV": 2.05, "hole_mass_mₑ": 19, "hole_masses_by_direction_mₑ": {"along b": 6.4, "at 8° from a": "over 50", "at 8° from the normal to the ab plane": "over 50"}, "hole_density_of_states_mass_mₑ": 12, "effective_density_of_valence_states_at_300_K_per_cm3": 1e+21, "valence_top_at": "zone-boundary point k = (1, 0, 0)", "distance_to_the_next_valence_band_of_its_spin_eV": 0.0, "distance_to_the_valence_top_of_the_other_spin_eV": 0.91}, "ground_state": {"method": "r²SCAN+U", "program": "dft", "energy_above_hull_meV_per_atom": 23, "magnetic_order": "ferrimagnetic", "kind_of_order_is_decided_in_this_method": false}, "notes_on_the_results": {"notes": ["Electrons, whose edge lies at the zone-boundary point k = (1, 0, 0): 9.36 mₑ at 15° from the normal to the ab plane, 18.2 along b and 80 at 15° from a, with a harmonic mean of 17.2. Their density-of-states mass, that of one band with both spins which would hold as many carriers as all their valleys do, is 10.6 mₑ. At the edge's own wavevector, the next band of its spin lies 0.04 eV higher. Among the states within 0.1 eV of the edge, that vertical distance falls to zero. The other spin's edge lies about 2.05 eV higher.", "Holes, whose edge lies at the zone-boundary point k = (1, 0, 0): 6.40 mₑ along b, 1400 at 8° from a and 4400 at 8° from the normal to the ab plane, with a harmonic mean of 19.1. Their density-of-states mass, that of one band with both spins which would hold as many carriers as all their valleys do, is 12.0 mₑ. Two bands of one spin meet at the edge, to within 5 meV. The other spin's edge lies about 0.91 eV lower.", "The gap of these bands, 1.58 eV, is well under HSE06's, 3.73, but HSE06 can overstate the gaps of such compounds, so either may be the nearer.", "The remaining notes are on the crystal's structure and ground state.", "The magnetic order is undecided, since the lowest states are too close to rank with confidence.", "The gap depends on the order: in r²SCAN+U and on the same k-points, another state, with opposed spins and no net moment, has a gap that is 0.05 eV wider.", "The crystal has moments on Cu, which has no U, and in our tests on such compounds the gap in r²SCAN+U was typically a third of HSE06's."], "on_the_method": {"known_error": "We have no test on magnets or on bands as narrow as its electrons' and holes', whose masses depend strongly on the functional and the U, and whose real carriers often hop as small polarons."}}, "run_times": {"this_property": ["r²SCAN+U single point with band energies, 8 runs (40 atoms, 80 k-points, spin-polarised): from 44 s (bands at 1 k-point) to 3.6 min (bands at 212 k-points) on 16 vCPUs (AMD EPYC), summing to 18 min.", "BoltzTraP2, band interpolation and Boltzmann transport (40 atoms, 12 bands, 262 irreducible k-points): 7 s on 4 vCPUs (AMD EPYC).", "Together these used 4.9 vCPU-hours."]}}